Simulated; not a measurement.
{"formula": "BaZnSn4", "space_group": "Cmcm", "property": "relaxed structure and formation energy", "method": {"name": "r²SCAN", "program": "dft", "known_error": "On alloys and other crystals with few anions or none in our tests, it missed measured formation enthalpies by 0.05 eV per atom and volumes by 1.5% on average. Its competing phases and elements may have used any of our builds. Put on one zero, their energies agreed within 0.13 meV per atom in nine of ten, but about one magnetic run in fifty ended in another state."}, "notes": ["A learned potential took the relaxation's first steps, and DFT finished it. No distortion of lower symmetry was looked for, except any that an order of spins or orbitals brings, so the crystal may be unstable against one.", "The values with spin–orbit coupling rest on a further run, with no atom moved. All the others leave it out.", "The hull is built from a list of measured and predicted phases of these elements, in the same method. Most of those were relaxed by a learned potential and then loosely by DFT, which in a few left the potential's cell as it was.", "The states at the Fermi level are averaged over about 0.1 eV.", "A label such as Sn1 counts that element's sites, in the structure's order.", "The formation energy is relative to bcc Ba, hcp Zn and grey Sn.", "Our list of phases has no other structure of this formula, so none was compared.", "r²SCAN puts grey tin, the reference for Sn, about 0.1 eV per atom too far below white tin, the metal (against the real difference in Mehl et al., arXiv:2010.07168). So a metal's formation energy can be about 0.1 eV too high for each Sn atom, as our fit to measured intermetallics also finds, with a wide scatter. That changes its energy above the hull only where elemental Sn is a competing phase."], "structure": {"cell": {"a": 4.452, "b": 23.479, "c": 6.835}, "sites": [["Ba", "4c", 0, 0.3921, 0.25], ["Zn", "4c", 0, 0.1324, 0.25], ["Sn", "4a", 0, 0, 0], ["Sn", "4c", 0, 0.5624, 0.25], ["Sn", "8f", 0, 0.2137, 0.5307]], "relaxed_in": "r²SCAN", "before_relaxation": {"source": "a calculated one from the Alexandria database", "space_group": "Cmcm", "cell": {"a": 4.575, "b": 23.02, "c": 6.944}, "sites": [["Ba", "4c", 0, 0.3914, 0.25], ["Zn", "4c", 0, 0.1286, 0.25], ["Sn", "4a", 0, 0, 0], ["Sn", "4c", 0, 0.5601, 0.25], ["Sn", "8f", 0, 0.2132, 0.5279]]}}, "values": {"formation_energy_eV_per_atom": -0.261, "energy_above_hull_meV_per_atom": 108, "cohesive_energy_eV_per_atom": 3.02, "band_gap_eV": 0.0, "states_at_fermi_level_per_eV_per_atom": 0.39, "unenhanced_sommerfeld_coefficient_mJ_per_K2_per_mol_of_atoms": 0.92, "density_g_per_cm3": 6.3, "volume_Å3_per_atom": 29.76, "magnetic_order": "none", "formation_energy_with_spin_orbit_eV_per_atom": -0.262, "band_gap_with_spin_orbit_eV": 0.0, "states_at_fermi_level_with_spin_orbit_per_eV_per_atom": 0.39, "dimensions_of_bonding": 3, "is_polar": false, "nearest_neighbours_Å": {"Zn–Sn": 2.71, "Sn–Sn": 2.83, "Ba–Sn": 3.58}, "neighbours": {"Ba": "11 Sn at 3.58 to 4.00 Å, 4 Zn at 4.12 Å and 2 Ba at 4.45 Å [2 more Sn at 4.61 Å]", "Zn": "4 Sn (2 at 2.71 and 2 at 2.77 Å) and 4 Ba at 4.12 Å [2 more Sn at 3.55 Å]", "Sn1": "6 Sn (4 at 3.17 and 2 at 3.42 Å), 2 Zn at 3.55 Å and 4 Ba at 3.78 Å", "Sn2": "2 Zn at 2.77 Å (107° apart), 4 Sn at 3.17 Å and 3 Ba (2 at 3.58 and 1 at 4.00 Å)", "Sn3": "1 Zn at 2.71 Å, 3 Sn (2 at 2.83 and 1 at 3.00 Å) and 2 Ba at 3.66 Å"}, "lowest_mixture_of_other_formulas": [{"formula": "BaZn2Sn2", "space_group": "P4/nmm", "share_of_atoms": 0.417, "formation_energy_eV_per_atom": -0.467, "structure_is_from": "the Materials Project"}, {"formula": "Sn", "share_of_atoms": 0.333}, {"formula": "BaSn2", "space_group": "P-3m1", "share_of_atoms": 0.25, "formation_energy_eV_per_atom": -0.696, "structure_is_from": "the Materials Project"}], "energy_above_that_mixture_meV_per_atom": 108}, "notes_on_the_results": {"notes": ["No lower state came from starting with parallel or opposed spins."]}, "run_times": {"relaxation_and_ground_state": ["The learned potential PET-MAD, first guess at the structure, which DFT may not use (12 atoms): 12 s on 4 vCPUs (AMD EPYC).", "r²SCAN single point, 4 runs (12 atoms): from 11 s (135 k-points, light settings) to 19 s (36 k-points, spin-polarised) on 4 vCPUs (AMD EPYC), summing to 55 s.", "r²SCAN single point, 8 runs: from 7 s (12 atoms, 288 k-points) to 39 s (24 atoms, 96 k-points, spin-polarised, light settings) on 16 vCPUs (AMD EPYC), summing to 2.0 min.", "r²SCAN relaxation, 2 runs (12 atoms): 14 s (120 k-points, 6 steps) and 16 s (288 k-points, 5 steps) on 16 vCPUs (AMD EPYC).", "r²SCAN single point with band energies (12 atoms, 120 k-points, bands at 123 k-points): 17 s on 16 vCPUs (AMD EPYC).", "r²SCAN single point with density of states (12 atoms, 100 k-points, 800-point k-mesh for the density of states): 13 s on 16 vCPUs (AMD EPYC).", "r²SCAN+SOC single point with density of states (12 atoms, 100 k-points, 800-point k-mesh for the density of states): 59 s on 16 vCPUs (Intel Xeon).", "Together these used 68 vCPU-minutes."]}}